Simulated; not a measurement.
{"series": "Ions by the loss of Cl from GeEt₄₋ₙClₙ, in the gas", "what_changes": "the number of Et ligands that Cl replaces, n", "about": "These values are gathered from the members' own records, and the series may have further members that aren't given here. A pair of members is compared in the methods that have both. The methods disagree on it if two put it in opposite orders, each by more than any stated margin, and it's otherwise too close to tell if one is within that margin. Signs are counted likewise. A percentage is null where the mean size is within the margin. Agreement between methods doesn't show that they're right.", "quantities": [{"quantity": "the threshold at 0 K of dissociative attachment, with the electron on what is lost, in eV", "methods_and_checks": ["A threshold is the least energy that an electron has to bring for the parts at rest, with no barrier or resonance calculated, and a negative one means that the step gives out energy. Single points in PySCF, in a triple-zeta basis with diffuse functions (quadruple zeta for CCSD(T)), on ωB97X-D3(BJ) structures, with a shared spin–orbit shift and, unless the value is vertical, zero-point energy. A member may never have been made. Each ion has the lowest form that any start reached. Other isomers weren't searched for, and may lie lower. Thresholds of attachment aren't checked against measurements."], "members": [{"member": "e⁻ + GeEt3Cl → GeEt3 + Cl⁻", "ωB97M-V": 0.96, "PBE0-D3(BJ)": 0.96, "r²SCAN-D4": 0.89, "B2GP-PLYP-D3(BJ)": 1.0}, {"member": "e⁻ + GeEt2Cl2 → GeEt2Cl + Cl⁻", "ωB97M-V": 0.73, "PBE0-D3(BJ)": 0.74, "r²SCAN-D4": 0.67, "B2GP-PLYP-D3(BJ)": 0.78, "CCSD(T)": 0.8}, {"member": "e⁻ + GeEtCl3 → GeEtCl2 + Cl⁻", "ωB97M-V": 0.42, "PBE0-D3(BJ)": 0.44, "r²SCAN-D4": 0.36, "B2GP-PLYP-D3(BJ)": 0.49, "CCSD(T)": 0.53}, {"member": "e⁻ + GeCl4 → GeCl3 + Cl⁻", "ωB97M-V": 0.18, "PBE0-D3(BJ)": 0.19, "r²SCAN-D4": 0.11, "B2GP-PLYP-D3(BJ)": 0.25, "CCSD(T)": 0.31}], "agreement": {"margin": 0.05, "all methods": {"on_each_member's_sign": {"agree": 4, "disagree": 0}, "on_each_pair's_order": {"agree": 6, "disagree": 0}}, "PBE0-D3(BJ) against ωB97M-V": {"on_each_member's_sign": {"agree": 4, "disagree": 0}, "on_each_pair's_order": {"agree": 6, "disagree": 0}, "mean_difference": 0.01, "mean_absolute_difference_as_percent_of_the_mean_size": 1.7, "mean_absolute_difference_in_changes_between_members_as_percent_of_their_mean_size": 2.3}, "r²SCAN-D4 against ωB97M-V": {"on_each_member's_sign": {"agree": 4, "disagree": 0}, "on_each_pair's_order": {"agree": 6, "disagree": 0}, "mean_difference": -0.065, "mean_absolute_difference_as_percent_of_the_mean_size": 11.4, "mean_absolute_difference_in_changes_between_members_as_percent_of_their_mean_size": 1.5}, "B2GP-PLYP-D3(BJ) against ωB97M-V": {"on_each_member's_sign": {"agree": 4, "disagree": 0}, "on_each_pair's_order": {"agree": 6, "disagree": 0}, "mean_difference": 0.0575, "mean_absolute_difference_as_percent_of_the_mean_size": 10.0, "mean_absolute_difference_in_changes_between_members_as_percent_of_their_mean_size": 4.2}, "CCSD(T) against ωB97M-V": {"on_each_member's_sign": {"agree": 3, "disagree": 0}, "on_each_pair's_order": {"agree": 3, "disagree": 0}, "mean_difference": 0.103, "mean_absolute_difference_as_percent_of_the_mean_size": 23.3, "mean_absolute_difference_in_changes_between_members_as_percent_of_their_mean_size": 10.9}}}, {"quantity": "the threshold at 0 K of dissociative ionisation, in eV", "methods_and_checks": ["A threshold is the least energy that an electron has to bring for the parts at rest, with no barrier or resonance calculated, and a negative one means that the step gives out energy. Single points in PySCF, in a triple-zeta basis with diffuse functions (quadruple zeta for CCSD(T)), on ωB97X-D3(BJ) structures, with a shared spin–orbit shift and, unless the value is vertical, zero-point energy. A member may never have been made. Each ion has the lowest form that any start reached. Other isomers weren't searched for, and may lie lower. The check that follows covers only the members that are marked as within it. On 16 measured thresholds of dissociative ionisation (of halomethanes, three hydrides and three carbonyls), ωB97M-V is off by a mean of 0.25 eV (2.1%), which passes the limit of 3% that was set beforehand, as do its trends."], "members": [{"member": "e⁻ + GeEt3Cl → GeEt3⁺ + Cl + 2 e⁻", "ωB97M-V": 10.56, "PBE0-D3(BJ)": 10.51, "r²SCAN-D4": 10.59, "B2GP-PLYP-D3(BJ)": 10.54}, {"member": "e⁻ + GeEtCl3 → GeEtCl2⁺ + Cl + 2 e⁻", "ωB97M-V": 11.53, "PBE0-D3(BJ)": 11.49, "r²SCAN-D4": 11.54, "B2GP-PLYP-D3(BJ)": 11.5, "CCSD(T)": 11.58}, {"member": "e⁻ + GeCl4 → GeCl3⁺ + Cl + 2 e⁻", "ωB97M-V": 12.26, "PBE0-D3(BJ)": 12.24, "r²SCAN-D4": 12.28, "B2GP-PLYP-D3(BJ)": 12.22, "CCSD(T)": 12.27}], "agreement": {"margin": 0.05, "all methods": {"on_each_member's_sign": {"agree": 3, "disagree": 0}, "on_each_pair's_order": {"agree": 3, "disagree": 0}}, "PBE0-D3(BJ) against ωB97M-V": {"on_each_member's_sign": {"agree": 3, "disagree": 0}, "on_each_pair's_order": {"agree": 3, "disagree": 0}, "mean_difference": -0.0367, "mean_absolute_difference_as_percent_of_the_mean_size": 0.3, "mean_absolute_difference_in_changes_between_members_as_percent_of_their_mean_size": 1.8}, "r²SCAN-D4 against ωB97M-V": {"on_each_member's_sign": {"agree": 3, "disagree": 0}, "on_each_pair's_order": {"agree": 3, "disagree": 0}, "mean_difference": 0.02, "mean_absolute_difference_as_percent_of_the_mean_size": 0.2, "mean_absolute_difference_in_changes_between_members_as_percent_of_their_mean_size": 1.2}, "B2GP-PLYP-D3(BJ) against ωB97M-V": {"on_each_member's_sign": {"agree": 3, "disagree": 0}, "on_each_pair's_order": {"agree": 3, "disagree": 0}, "mean_difference": -0.03, "mean_absolute_difference_as_percent_of_the_mean_size": 0.3, "mean_absolute_difference_in_changes_between_members_as_percent_of_their_mean_size": 1.2}, "CCSD(T) against ωB97M-V": {"on_each_member's_sign": {"agree": 2, "disagree": 0}, "on_each_pair's_order": {"agree": 1, "disagree": 0}, "mean_difference": 0.03, "mean_absolute_difference_as_percent_of_the_mean_size": 0.3, "mean_absolute_difference_in_changes_between_members_as_percent_of_their_mean_size": 5.5}}}, {"quantity": "the threshold at 0 K of dissociative attachment, with the electron on what remains, in eV", "methods_and_checks": ["A threshold is the least energy that an electron has to bring for the parts at rest, with no barrier or resonance calculated, and a negative one means that the step gives out energy. Single points in PySCF, in a triple-zeta basis with diffuse functions (quadruple zeta for CCSD(T)), on ωB97X-D3(BJ) structures, with a shared spin–orbit shift and, unless the value is vertical, zero-point energy. A member may never have been made. Each ion has the lowest form that any start reached. Other isomers weren't searched for, and may lie lower. Thresholds of attachment aren't checked against measurements."], "members": [{"member": "e⁻ + GeEt3Cl → GeEt3⁻ + Cl", "ωB97M-V": 3.23, "PBE0-D3(BJ)": 3.29, "r²SCAN-D4": 3.23, "B2GP-PLYP-D3(BJ)": 3.26}, {"member": "e⁻ + GeEtCl3 → GeEtCl2⁻ + Cl", "ωB97M-V": 1.13, "PBE0-D3(BJ)": 1.23, "r²SCAN-D4": 1.23, "B2GP-PLYP-D3(BJ)": 1.2, "CCSD(T)": 1.18}, {"member": "e⁻ + GeCl4 → GeCl3⁻ + Cl", "ωB97M-V": -0.1, "PBE0-D3(BJ)": -0.03, "r²SCAN-D4": -0.03, "B2GP-PLYP-D3(BJ)": -0.05, "CCSD(T)": -0.01}], "agreement": {"margin": 0.05, "all methods": {"on_each_member's_sign": {"agree": 2, "disagree": 0, "too_close_to_tell": 1}, "on_each_pair's_order": {"agree": 3, "disagree": 0}}, "PBE0-D3(BJ) against ωB97M-V": {"on_each_member's_sign": {"agree": 2, "disagree": 0, "too_close_to_tell": 1}, "on_each_pair's_order": {"agree": 3, "disagree": 0}, "mean_difference": 0.0767, "mean_absolute_difference_as_percent_of_the_mean_size": 5.2, "mean_absolute_difference_in_changes_between_members_as_percent_of_their_mean_size": 1.2}, "r²SCAN-D4 against ωB97M-V": {"on_each_member's_sign": {"agree": 2, "disagree": 0, "too_close_to_tell": 1}, "on_each_pair's_order": {"agree": 3, "disagree": 0}, "mean_difference": 0.0567, "mean_absolute_difference_as_percent_of_the_mean_size": 3.8, "mean_absolute_difference_in_changes_between_members_as_percent_of_their_mean_size": 3.0}, "B2GP-PLYP-D3(BJ) against ωB97M-V": {"on_each_member's_sign": {"agree": 2, "disagree": 0, "too_close_to_tell": 1}, "on_each_pair's_order": {"agree": 3, "disagree": 0}, "mean_difference": 0.05, "mean_absolute_difference_as_percent_of_the_mean_size": 3.4, "mean_absolute_difference_in_changes_between_members_as_percent_of_their_mean_size": 1.2}, "CCSD(T) against ωB97M-V": {"on_each_member's_sign": {"agree": 1, "disagree": 0, "too_close_to_tell": 1}, "on_each_pair's_order": {"agree": 1, "disagree": 0}, "mean_difference": 0.07, "mean_absolute_difference_as_percent_of_the_mean_size": 11.4, "mean_absolute_difference_in_changes_between_members_as_percent_of_their_mean_size": 3.3}}}]}